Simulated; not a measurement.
{"formula": "Ba4Zn5Al", "space_group": "I4mm", "property": "orbital make-up of the electronic states", "method": {"name": "r²SCAN, with Löwdin's projections of the states", "program": "our DFT code", "known_error": "In our tests on 61 crystals, our DFT code and VASP agreed within 0.05 eV on a centre and 1 point on a share nine times in ten, but another choice of orbitals often changes a share by 10 to 60% of itself, and typically moves a centre by 0.1 eV, or by 0.3 for an early metal's d and 0.7 for a metal's p."}, "notes": ["Our DFT code projects the states on free atoms' orbitals, made orthogonal by Löwdin's method, and our own script averages over energy, so counts and shares are approximate.", "A shell's centre is the mean energy of the middle 80% of its filled states, over all its element's atoms, and its marks are the means around their 10% and 90% points. Its count includes its share of the bonds, so a formally empty shell has one too.", "In our tests against measurement (in arXiv:1505.05245 and arXiv:2007.11150), r²SCAN put the d states of Zn and Cd 1.6 to 3.2 eV too high.", "Energies are from the Fermi level, and states are counted down to −17 eV. A shell may have gaps between its marks, so its centre is a mean and needn't be a level. Weight in a distant band can pull a mark far out, and the centre too.", "Densities of states are of both spins, and are converged to about 5%, except beside narrow peaks and in dips. Those at the Fermi level are averaged over about 0.1 eV, so beside a steep edge they take in its tail.", "The rest of the states lies in shells that aren't named, such as most elements' outer s, or in no orbital, as between the atoms. Most metals' empty p shells aren't projected on, so their neighbours' counts and shares take in part of that weight.", "The empty d shell of Ba is projected on for the shares, and not for the counts.", "The d shell of Ba is wide enough to take in part of the neighbours' states, so its weight at the Fermi level can be too high.", "These states are calculated without spin–orbit coupling, which would split Ba 5p."], "caution": "The crystal's structure or ground state is in some doubt; see the notes after the results.", "structure": {"cell": {"a": 10.218, "c": 6.198}, "sites": [["Ba", "8d", 0.2937, 0, 0], ["Zn", "2a", 0, 0, 0.2065], ["Zn", "8c", 0.1322, 0.1322, 0.4943], ["Al", "2a", 0, 0, 0.7794]], "relaxed_in": "r²SCAN", "starting_structure": "a calculated one from the Alexandria database"}, "values": {"filled_shells": {"Ba 5p": {"electrons_per_atom": 6.0, "centre_eV": -14.3, "lower_mark_eV": -14.6, "upper_mark_eV": -14.1}, "Zn 3d": {"electrons_per_atom": 10.0, "centre_eV": -7.17, "lower_mark_eV": -7.7, "upper_mark_eV": -6.9}, "Al 3p": {"electrons_per_atom": 3.6, "centre_eV": -2.19, "lower_mark_eV": -7.0, "upper_mark_eV": -0.3}}, "states_at_the_fermi_level_per_eV_per_atom": 0.45, "mean_states_per_eV_per_atom_in_ranges_from_the_fermi_level": {"−1.5 to 0 eV": 0.61, "−0.3 to 0 eV": 0.63, "0 to 0.3 eV": 0.57, "0 to 1.5 eV": 0.7}, "shares_at_the_fermi_level_percent": {"Ba 5d": 58, "Al 3p": 9, "the rest": 32}, "states_at_the_fermi_level_per_eV_per_atom_of_its_element": {"Ba 5d": 0.65, "Zn 3d": 0.004, "Al 3p": 0.42}}, "ground_state": {"method": "r²SCAN", "program": "our DFT code", "energy_above_hull_meV_per_atom": 98, "magnetic_order": "ferromagnetic", "kind_of_order_is_decided_in_this_method": false}, "notes_on_the_results": {"notes": ["Within 1.5 eV of the Fermi level the density of states, per eV and atom and averaged over about 0.1 eV, is highest (0.91) at +0.60 eV. Within 1.5 eV of the Fermi level it is lowest (0.41) at the lower end of that range.", "The remaining notes are on the crystal's structure and ground state.", "The magnetic order is undecided, since a rougher run with opposed spins, which are slight within the atomic spheres, ended near or below parallel spins and wasn't followed up. DFT often gives a metal weak moments that the real one lacks, so this one's may not be real."]}, "run_times": {"this_property": ["Our DFT code, r²SCAN single point with density of states, 2 runs (10 atoms, 7×7×7 k-mesh, 13×13×13 k-mesh for the density of states, spin-polarised): 96 s to 1.8 min each on 16 vCPUs (AMD EPYC).", "Of these, the runs added for the analysis of the shells (methods run: r²SCAN) used 28 vCPU-minutes.", "Of these, the runs added for the analysis of the Fermi level (methods run: r²SCAN) used 26 vCPU-minutes.", "A calculation may also rest on runs that weren't added for it."]}}